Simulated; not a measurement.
{"fragment": "cyclo[C(CH2CH3)(O)CHCHCHCH]", "formula": "C7H9O", "face": "Ru(10-15)", "about": "Part of a network of reactions for the thermal atomic layer deposition of Ru on itself. The slab was cut from the crystal at rev-vdW-DF2's lattice (a = 2.711, c = 4.276 Å), and is 7.2 Å thick, with its lowest 50% of atoms held. It has narrow (0001) terraces, between steps of both close-packed sorts. In rev-vdW-DF2's tests of this slab with Cl, CO and an adatom, a finer k-mesh than the energies' moved an energy of adsorption by up to 0.01 eV (0.6%), a wider cell (where the site was the same) by 0.01 eV (0.6%), and more held layers by 0.13 eV (7.0%), where the percentages are of those energies' mean size.", "method": "Plane-wave PAW DFT. rev-vdW-DF2 made the structures and vibrations, from starts that learned potentials proposed, and r²SCAN+rVV10, optB88-vdW and RPBE are single points on those structures. optB88-vdW is close kin to rev-vdW-DF2, so their agreement shows little, and RPBE has no dispersion, so it binds large fragments too weakly. A star marks what is adsorbed. Each fragment is alone in its cell on a clean face, where a film that grows is crowded and rough. Energies are electronic, with no zero-point energy unless they say so. The slab is Ru80, with its lowest 40 atoms held, in a cell of 1.35 nm² by 25 Å, with a dipole correction. Its k-mesh is 2×2 shifted for structures and 3×3 for energies, which are extrapolated from a Gaussian smearing of 0.2 eV. Each energy had a search for lower electronic states. rev-vdW-DF2's also tested for a magnet, and the other methods have spin only where it found one. Free molecules and solids were relaxed in rev-vdW-DF2 too, in cells and meshes of their own, and each method has one cutoff for them and the slab. Atoms count as bonded within 1.22 times the sum of their covalent radii plus 0.1 Å, and hollows of different stacking aren't told apart. Wavenumbers are with the slab held still, so by the reduced mass the stretch of a bond to one of its atoms is too low, by up to about half where that atom is much the lighter.", "search": "The learned potential PET-MAD relaxed 112 starts, which were made by docking it at random sites. It then tried 96 changes to the lowest. Another learned potential relaxed 144 more starts. DFT relaxed 5 of the proposed structures.", "known_errors": ["Against 9 binding energies of H, O and small molecules on Ru, Rh and Ir, derived from measurements, the mean absolute error was 0.33 eV (29% of the mean size) in rev-vdW-DF2, 0.49 (43%) in r²SCAN+rVV10, 0.33 (29%) in optB88-vdW and 0.29 (25%) in RPBE. In rev-vdW-DF2, all of them were too strong. RPBE's error is mostly that of NH₃ and two alkanes, which it binds too weakly or not at all. In rev-vdW-DF2, 7 differences between them of over 0.2 eV (0.61 on average) were 25% off, and 100% had the right sign. So rev-vdW-DF2 missed our pass mark (0.2 eV and 25%, with differences under 50% off and 85% right in sign). Trends between faces are barely tested. No measured case had a halogen, a precursor or a large ligand, or was on Mo or a compound.", "A random 75 early fragments were searched again, about three times as hard and from another seed. In rev-vdW-DF2 that found a state over 0.1 eV lower (3% of a mean formation energy) in 6 of them, by at most 0.8 eV. The larger ones among them had had about 50 to 65 starts on PET-MAD, where later ones have 112."], "first_starts_that_became_something_else_on_PET-MAD": {"CH3CH2C(O)CHCHCHCH*": 12, "[CH3][CH2][C]12[CH][CH][CH][CH]1[O]2*": 3, "cyclo[C(CH2CH3)(O)CCHCHCH]* + H*": 2, "[CH3][CH2][C]12[CH][C][CH][CH]1[O]2* + H*": 2, "others": 3}, "formation_energy_eV": {"reaction": "7 CH4(g) + H2O(g) → cyclo[C(CH2CH3)(O)CHCHCHCH]* + 10.5 H2(g)", "rev-vdW-DF2": 4.94, "r²SCAN+rVV10": 5.52, "optB88-vdW": 4.94, "RPBE": 7.94, "range": "3.00 eV, 51% of their mean size (0.58 eV without RPBE)", "signs": "agree"}, "in_rev-vdW-DF2": {"bonded": "O to 3 Ru; C to 1 Ru (×4)", "bonds_to_the_slab_Å": {"O9–Ru(s)": [2.08, 2.16, 2.16], "C10–Ru(s)": [2.14], "C12–Ru(s)": [2.24], "C14–Ru(s)": [2.24], "C16–Ru(s)": [2.14]}, "own_bonds_Å": {"C1–C5": 1.53, "C5–C8": 1.52, "C8–O9": 1.51, "C8–C10": 1.53, "C10–C12": 1.43, "C12–C14": 1.46, "C8–C16": 1.53, "C14–C16": 1.43}, "bader_charge_e": -0.82, "bader_charges_e": {"C1": 0.03, "C5": 0.04, "C8": 0.37, "O9": -0.95, "C10": -0.14, "C12": -0.11, "C14": -0.11, "C16": -0.14}, "work_function_eV": {"clean": 4.87, "with_it": 4.29}, "d_band_centre_of_the_bonded_atoms_when_clean_eV": -1.45, "largest_move_of_a_slab_atom_Å": 0.08, "wavenumbers_cm-1": "63 92 97 132 171 207 219 289 314 398 410 462 474 580 591 607 716 722 751 767 775 779 867 871 930 966 968 1017 1034 1048 1124 1155 1217 1260 1295 1313 1318 1364 1366 1419 1447 1453 2908 2944 2949 3014 3019 3052 3054 3093 3106", "poses_and_their_eV_above_it_on_the_structures_mesh": [["O to 3 Ru; C to 1 Ru (×4)", 0.0], ["O to 3 Ru; C to 1 Ru (×4)", 0.04], ["O to 2 Ru; C to 1 Ru (×4)", 0.07], ["O to 2 Ru; C to 1 Ru (×4)", 0.11], ["O to 2 Ru; C to 1 Ru (×3); C to 2 Ru; H to 1 Ru", 0.26]], "structure_Å": "C1 0.00 0.00 3.98; H2 0.50 0.95 4.22; H3 0.70 -0.82 4.22; H4 -0.87 -0.09 4.65; C5 -0.44 -0.05 2.52; H6 -1.15 0.76 2.30; H7 -0.96 -1.00 2.30; C8 0.72 0.08 1.54; O9 0.11 0.01 0.16; C10 1.52 1.37 1.67; H11 1.01 2.28 2.00; C12 2.87 1.05 2.04; H13 3.57 1.72 2.54; C14 3.03 -0.40 2.04; H15 3.86 -0.91 2.54; C16 1.78 -1.01 1.67; H17 1.48 -2.01 2.00; Ru(s) 0.67 -1.31 -1.46; Ru(s) 0.37 1.42 -1.46; Ru(s) -1.77 -0.19 -0.71; Ru(s) 2.67 1.65 -0.11; Ru(s) 2.96 -1.04 -0.11"}, "run_times": ["a search for a fragment's poses with the learned potential PET-MAD (97 atoms): 926 s on 16 vCPUs (AMD EPYC).", "relaxations with a learned potential, and not DFT (97 atoms): 28 s on one shared H100.", "rev-vdW-DF2 relaxation of a slab, 6 runs (80 to 97 atoms): 45 to 620 s each on 16 vCPUs (AMD EPYC, Intel Xeon).", "rev-vdW-DF2 single point on a slab, with a search for lower electronic states, 3 runs (80 to 97 atoms): 31 to 407 s each on 16 vCPUs (AMD EPYC).", "r²SCAN+rVV10 single point on a slab, with a search for lower electronic states, 2 runs (80 to 97 atoms): 170 to 257 s each on 16 vCPUs (AMD EPYC).", "optB88-vdW single point on a slab, with a search for lower electronic states, 2 runs (80 to 97 atoms): 45 to 70 s each on 16 vCPUs (AMD EPYC).", "RPBE single point on a slab, with a search for lower electronic states, 2 runs (80 to 97 atoms): 39 to 90 s each on 16 vCPUs (AMD EPYC).", "rev-vdW-DF2 force constants of an adsorbate by finite differences in the DFT code, 3 runs (97 atoms): 675 to 963 s each on 16 vCPUs (AMD EPYC)."]}